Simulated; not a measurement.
{"formula": "HgCd7Te8", "space_group": "F-43m", "property": "point defect", "of": {"defect": "Hg vacancy"}, "method": {"name": "r²SCAN+rVV10 supercell at one k-point, searched from several starting structures in PBEsol, corrected for its size, and set against HSE06's band edges, with the energies of the states that are stable or nearly so from a larger supercell of 128 atoms", "program": "VASP 6.6.1, with our DFT code for the band edges and the permittivity, and pydefect 0.10.1 for the correction", "known_error": "This sort of defect wasn't checked systematically, but donors' levels deeper than 0.1 eV were 0.4 eV from measured ones on average, and anion vacancies' 0.6 eV; formation energies were 0.5 eV off for Schottky and Frenkel pairs, nearly all in halides, and a like calculation of neutral oxygen vacancies was 0.8 eV off; those tests had no larger supercell."}, "notes": ["Charges from +2 to −2 were calculated, in a supercell of 64 atoms whose images lie 13.0 Å apart. There, at one mean-value k-point, away from Γ, VASP relaxed 20 defect structures with PBEsol, and then, with r²SCAN+rVV10, the best at each charge that the defect held. A relaxation stops, often at its first step in the second functional, once it is predicted to gain under 4 meV more in the first or 8 meV in the second, and that gain is counted. One that runs out of steps may have up to 50 meV left. The size correction (after Kumagai and Oba) uses a static permittivity of 11.7.", "The remaining notes are on the crystal's structure and ground state.", "Without spin–orbit coupling, a narrow gap in r²SCAN+rVV10 of a compound of Sb, Te, Hg or Tl can be too wide as well as too narrow.", "With spin–orbit coupling a gap in r²SCAN+rVV10 is usually too narrow, so it needn't be nearer the real one than the gap without."], "caution": "Some of these results are doubtful; see the notes after them.", "values": {"host_band_gap_eV": 1.28, "stable_charges": [2, 0, -2], "further_charges_may_be_stable": true, "transition_levels": [{"charges": "+2/0", "above_valence_band_eV": 0.02, "below_conduction_band_eV": 1.25}, {"charges": "0/-2", "above_valence_band_eV": 0.27, "below_conduction_band_eV": 1.0}], "formation_energy_with_fermi_level_at_valence_band_top_eV": {"+2": 1.86, "0": 1.9, "-2": 2.45}, "formation_energy_with_fermi_level_in_mid_gap_eV": 1.17, "growth_for_these_energies": {"favours_the_defect": "most", "chemical_potentials_from_elements_at_0_K_eV": {"Hg": -0.32}, "in_equilibrium_with": ["elemental Te", "solid HgTe from the Materials Project"]}, "opposite_growth": {"chemical_potentials_from_elements_at_0_K_eV": {"Hg": 0.0}, "in_equilibrium_with": ["elemental Hg"], "adds_to_formation_energy_eV": 0.32}}, "structure": {"cell": {"a": 13.037}, "sites": [["Hg", "4a", 0, 0, 0], ["Cd", "4b", 0.5, 0.5, 0.5], ["Cd", "24g", 0.0003, 0.25, 0.25], ["Te", "16e", 0.375, 0.375, 0.375], ["Te", "16e", 0.8747, 0.8747, 0.8747]], "relaxed_in": "r²SCAN+rVV10", "starting_structure": "an ordered model of a disordered alloy, made by putting other elements into a structure from the Materials Project or the Crystallography Open Database and relaxing it with the learned potential PET-OMat"}, "ground_state": {"method": "r²SCAN+rVV10", "program": "our DFT code", "energy_above_hull_meV_per_atom": 2, "magnetic_order": "none"}, "notes_on_the_results": {"notes": ["Aligned by the mean electrostatic potential, HSE06's valence-band top lies 0.22 eV below r²SCAN+rVV10's, and its conduction-band bottom 0.21 eV above r²SCAN+rVV10's, whose gap is 0.85 eV with the supercell's settings. These values leave out spin–orbit coupling, which narrows the ground state's gap by 0.25 eV. Unless it is said below, a deep level stays put while those edges move, so its depth changes by that edge's shift.", "With r²SCAN+rVV10, VASP also relaxed the states that are stable or nearly so in a larger supercell, of 128 atoms whose images lie 18.4 Å apart, and corrected them likewise. That changed their energies by +0.20 eV at +2, +0.07 eV at 0 and −0.02 eV at −2. The results include those changes, while the structures and any other state's energy are the first cell's. Counting from the valence-band top, the first cell alone gave (+2/0) at 0.09 eV; (0/−2) at 0.32 eV.", "The level (+2/0) takes more than one electron at once, and there the charge +1 lies at most 0.02 eV higher (which is what a free hole adds to the charge of 0), so the size of any negative U isn't known. The level (0/−2) takes more than one electron at once, but there the charge −1 lies 0.05 eV higher by a hydrogen-like estimate, so near that a negative U isn't shown.", "At a charge of −2, its 4 nearest Te (at first 2.83 Å away) move about 0.3 Å inwards. At a charge of 0, its 4 nearest Te (at first 2.83 Å away) move by 0.2 to 0.7 Å inwards, and two Te have formed a bond of 2.84 Å. At a charge of +2, one Te atom nearby moves 3.5 Å, into the empty site, and then has 3 Te at 2.94 Å.", "These energies put the crystal 2 meV per atom above its competing phases of other formulas, which is within the functional's error, so it is taken as level with them, which narrows the chemical potentials' range or fixes them.", "At a charge of 0 or above, the vacancy's holes can bond the anions around it in many ways. So further starting structures brought those anions together, or moved one towards the empty site. The most promising new structures, if any, were also relaxed in r²SCAN+rVV10, and count where it finds them clearly lower. A still lower one isn't ruled out. That near the valence-band top, and at so high a charge, (+2/0) may not lie in the gap at all, given the error of the correction for the cell's size.", "With the Fermi level less than 0.05 eV below the conduction-band bottom its energy is below zero, so it would form until it had pushed the Fermi level back.", "The level (+2/0) lies inside r²SCAN's own valence band, and would leave the gap if it moved with that edge to HSE06's. At a charge of +2 it has in effect become Te on Hg's site beside a vacancy of Te. No barrier to that change was calculated, so a plain vacancy may persist, with other levels. Only the nearest neighbours are listed, so longer bonds may be left out.", "The remaining notes are on the crystal's structure and ground state.", "The ground state's band edges weren't searched for again with spin–orbit coupling, so its gap with that may be too wide."]}, "run_times": {"this_property": ["Our DFT code, r²SCAN single point, 2 runs (16 atoms): 5 s (16 k-points) and 16 s (4×4×4 k-mesh) on 4 vCPUs (AMD EPYC).", "Our DFT code, r²SCAN single point with band energies (16 atoms, 4×4×4 k-mesh, bands at 20 k-points): 15 s on 16 vCPUs (AMD EPYC).", "Our DFT code, r²SCAN single point with band energies, 2 runs (16 atoms, 4×4×4 k-mesh): 23 s (bands at 2 k-points) and 26 s (bands at 4 k-points) on 4 vCPUs (AMD EPYC).", "Our DFT code, HSE06 single point with band energies (16 atoms, 3×3×3 k-mesh, bands at 1 k-point): 93 s on 16 vCPUs (AMD EPYC).", "Our DFT code, r²SCAN DFPT Γ-point phonons, permittivity and Born charges with their ground state (16 atoms, 4×4×4 k-mesh, further k-points of its own for the field's response): 3.0 min on 16 vCPUs (AMD EPYC).", "pydefect, finite-size charge corrections, 19 runs: 2 to 3 s each on 4 vCPUs, summing to 44 s.", "Its runs, timed or not, include those on the perfect crystal, and any on an element, but not those behind its hull of competing phases."]}}